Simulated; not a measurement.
{"formula": "Ca2NiOsO6", "space_group": "P2_1/c", "property": "magnetic ground state among collinear orders", "method": {"name": "r²SCAN+U (U = 2.4 eV on Ni)", "program": "dft", "known_error": "On oxides and halides with a U in our tests, it told rightly whether a magnet has a net moment or is an antiferromagnet in 158 of 184, missed measured ordered moments by 0.3 μB on average, and gave an order to 10 of 11 that really have none. Its competing phases and elements may have used one too. Put on one zero, their energies agreed within 0.13 meV per atom in nine of ten, but about one magnetic run in fifty ended in another state."}, "notes": ["The moments are spins alone, and a site's is that within a sphere whose radius is about 0.4 of its atom's shortest bond. That holds only a third to three quarters of a 4d or 5d ion's spin.", "A label such as O1 counts that element's sites, in the structure's order.", "The values with spin–orbit coupling rest on a further run, with no atom moved and the spins started along c. All the others leave it out.", "The polarisation is averaged over about 0.1 eV, and is negative since it favours the spin of the negative moments.", "The magnetic orders were compared without spin–orbit coupling, which is strong on Os, and can change which is lowest."], "caution": "Some of these results are doubtful; see the notes after them.", "structure": {"cell": {"a": 5.352, "b": 5.558, "c": 9.274, "beta": 124.7}, "sites": [["Ca", "4e", 0.2327, 0.0592, 0.7483], ["Ni", "2a", 0, 0, 0], ["Os", "2d", 0.5, 0, 0.5], ["O", "4e", 0.1594, 0.194, 0.4508], ["O", "4e", 0.2677, 0.7116, 0.4524], ["O", "4e", 0.3522, 0.0278, 0.2582]], "relaxed_in": "r²SCAN+U (U = 2.4 eV on Ni)", "starting_structure": "a calculated one from the Materials Project"}, "values": {"magnetic_order": "ferrimagnetic", "kind_of_order_is_decided_in_this_method": true, "net_moment_μB_per_formula_unit": 0.0, "site_moments_μB": {"Ni": 1.65, "Os": -0.85, "O1": -0.06, "O2": -0.03, "O3": -0.04}, "spin_polarisation_at_fermi_level_percent": -100, "whole_band_gap_of_the_insulating_spin_eV": 1.65, "with_spin_orbit": {"sizes_of_spin_moments_μB": {"Ni": 1.65, "Os": 0.8}, "net_spin_moment_μB_per_formula_unit": 0.1}, "without_it_on_the_same_k_points": {"sizes_of_spin_moments_μB": {"Ni": 1.65, "Os": 0.85}, "net_spin_moment_μB_per_formula_unit": 0.0}, "list_of_orders": [{"order": "the ground state's order (spins opposed in all of the Ni–Os pairs at 3.82 Å, all at 3.86 Å and none of the Ni–Ni pairs at 5.37 Å)", "energy_meV_per_magnetic_atom": -35}, {"order": "spins opposed in half of the Ni–Os pairs at 3.82 Å, all at 3.86 Å and none of the Ni–Ni pairs at 5.37 Å", "energy_meV_per_magnetic_atom": -26}, {"order": "spins opposed in all of the Ni–Os pairs at 3.82 Å, half at 3.86 Å and all of the Ni–Ni pairs at 5.37 Å", "energy_meV_per_magnetic_atom": -21}, {"order": "parallel spins", "energy_meV_per_magnetic_atom": 0}]}, "measured": ["The measured magnetic order is ferrimagnetic, at 5 and 10 K, by x-ray magnetic circular dichroism, on a powder (Morrow et al., Chemistry of Materials, 2016).", "A real order can be non-collinear, or repeat over a longer distance than any of the few arrangements that are calculated.", "Measured: saturation moment per atom 0.048 μB (powder, 5 K, SQUID hysteresis loop to 5 T)."], "ground_state": {"method": "r²SCAN+U", "program": "dft", "energy_above_hull_meV_per_atom": 0}, "notes_on_the_results": {"notes": ["By their coarse meshes of k-points, the list's energies can be several meV off.", "Spins are opposed in all of the Ni–Os pairs at 3.81 Å and in all at 3.86 Å. The pairs that O bridges at over 140° are Ni–O–Os at 3.81 Å (149°) and 3.86 Å (149°), all opposed.", "This is the lowest state found from 21 collinear starts. The list's distances and energies, per Ni or Os atom, are from rougher runs with fewer k-points, on the structure relaxed from parallel spins. With the two compared states relaxed and with the full k-points, this state lies 41 meV per Ni or Os atom below parallel spins. The list leaves out further states, from −18.4 up.", "The electrons with a U may settle in several states, and this is the lowest that a search found in this cell.", "It is a half-metal, with its gap in the spin of the positive moments.", "The crystal comes out as a metal with its U, which suits insulators: a U favours moments, and an order of charges or orbitals that would open a gap can be missed.", "Spin–orbit coupling takes the ground state's density of states at the Fermi level from 0.24 to 0.15 per eV per atom."]}}